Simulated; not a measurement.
{"formula": "Rb2ZrF6", "space_group": "P-3m1", "property": "the optical frequencies, with the atoms that move in each", "method": {"name": "lattice dynamics at Γ, starting from the crystal as relaxed in rVV10", "program": "VASP 6.6.1", "run_in": "rVV10", "as_run": ["VASP calculated the vibrations at Γ from displacements in rVV10, for the relaxed crystal."], "in_general": "The harmonic frequencies at the zone centre of the primitive cell are calculated in the ground state's own method and magnetic order, for a metal or an insulator. They leave out the longitudinal shift, anharmonicity and the rest of the zone, so they can't show that a crystal is stable. Against 15 or more crystals' measurements, r²SCAN's and HSE06's highest frequency was typically 2 or 3% off, more if soft. Our DFT code gives the force constants, or VASP the forces on displaced atoms, from which our own scripts take them. The scripts impose the crystal's symmetry and the acoustic sum rule, and find the modes."}, "notes": ["VASP calculated the vibrations at Γ from displacements in rVV10, for the relaxed crystal."], "structure": {"cell": {"a": 6.134, "c": 4.759}, "sites": [["Rb", "2d", "1/3", "2/3", 0.3003], ["Zr", "1a", 0, 0, 0], ["F", "6i", 0.1607, 0.8393, 0.7665]], "relaxed_in": "rVV10", "starting_structure": "a measured one from the Crystallography Open Database"}, "values": {"lowest_optical_vibration_at_Γ_in_cm⁻¹": 37, "highest_vibration_at_Γ_without_the_longitudinal_shift_in_cm⁻¹": 557}, "notes_on_the_results": {"notes": ["Optical vibrations at Γ in cm⁻¹, each with the element that has the largest share of its kinetic energy: 37 (100% F), 76 (×2, 87% F), 78 (100% Rb), 90 (×2, 87% Rb), 91 (54% Rb), 94 (×2, 53% Rb), 146 (×2, 100% F), 149 (100% F), 161 (65% F), 212 (×2, 64% F), 226 (×2, 100% F), 245 (100% F), 448 (×2, 100% F), 478 (77% F), 486 (×2, 71% F), 557 (100% F). In a polar crystal these are the transverse frequencies.", "Each element's frequency in cm⁻¹, if one of its atoms moved in every primitive cell, all in step, with the other atoms held, as a root mean square over sites and directions: Rb 79, Zr 279 and F 293. The root mean square of all the frequencies at Γ, with the three acoustic ones as zero, is 259 cm⁻¹."]}, "run_times": {"this_calculation": ["VASP, rVV10 forces in one displaced cell for Γ phonons, 8 runs (9 atoms, 80 k-points): 1.8 to 3.6 min each on 16 vCPUs (AMD EPYC), summing to 19 min."]}}